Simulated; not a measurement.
{"formula": "LiCaPuO5", "space_group": "C2/c", "property": "relaxed structure and formation energy", "method": {"name": "r²SCAN", "program": "dft", "known_error": "On compounds of Pa to Cm in our tests, with or without rVV10, it missed over 50 measured formation enthalpies by 0.07 to 0.08 eV per atom and 147 volumes by 2.2% on average."}, "notes": ["A learned potential took the relaxation's first steps, and DFT finished it. No distortion of lower symmetry was looked for, except any that an order of spins or orbitals brings, so the crystal may be unstable against one.", "The values with spin–orbit coupling rest on a further run, with no atom moved and the spins started along c. All the others leave it out. With Pa to Cm we haven't tested the coupling's effect on the formation energy against measurement, and it can differ much between functionals and between programs.", "The hull is built from a list of measured and predicted phases of these elements, in the same method. Most of those were relaxed by a learned potential and then loosely by DFT, which in a few left the potential's cell as it was.", "In our tests the cohesive energies of Th to Cm missed by up to 1 eV per atom.", "The density takes Pu's mass number as 244.", "A label such as O1 counts that element's sites, in the structure's order.", "The formation energy is relative to bcc Li, fcc Ca, distorted δ-Pu (not its usual form, antiferromagnetic in r²SCAN, unlike the real metal) and O₂ molecules.", "Our list of phases has no other structure of this formula, so none was compared.", "A partly filled 5f shell has several states in r²SCAN, and a calculation can end in one that is up to 0.1 eV per atom above the lowest, with another gap and another ranking of the magnetic orders.", "The moments on plutonium are the spins alone, without the orbital moment, which opposes the spin and is usually as large or larger. The real moments on plutonium, and their order, may be quite different, or they may vanish.", "Plutonium has no stable isotope, so this crystal is radioactive.", "With spin–orbit coupling a gap in r²SCAN is usually too narrow, so it needn't be nearer the real one than the gap without.", "r²SCAN can choose the wrong magnetic order, or give one to a crystal that really has none."], "structure": {"cell": {"a": 6.733, "b": 9.196, "c": 7.833, "beta": 114.55}, "sites": [["Li", "4e", 0, 0.0572, 0.25], ["Ca", "4e", 0, 0.4189, 0.25], ["Pu", "4c", 0.25, 0.25, 0], ["O", "4e", 0, 0.6664, 0.25], ["O", "8f", 0.0339, 0.203, 0.087], ["O", "8f", 0.2477, 0.445, 0.0991]], "relaxed_in": "r²SCAN", "before_relaxation": {"source": "a calculated one from the Alexandria database", "space_group": "C2/c", "cell": {"a": 6.879, "b": 9.289, "c": 7.876, "beta": 114.43}, "sites": [["Li", "4e", 0, 0.0565, 0.25], ["Ca", "4e", 0, 0.4218, 0.25], ["Pu", "4c", 0.25, 0.25, 0], ["O", "4e", 0, 0.6703, 0.25], ["O", "8f", 0.0387, 0.2047, 0.0914], ["O", "8f", 0.2464, 0.4468, 0.0953]]}}, "values": {"formation_energy_eV_per_atom": -2.648, "energy_above_hull_meV_per_atom": 23, "cohesive_energy_eV_per_atom": 5.29, "band_gap_eV": 1.7, "gap_is_direct": false, "least_direct_gap_eV": 1.77, "density_g_per_cm3": 5.59, "volume_Å3_per_atom": 13.79, "magnetic_order": "antiferromagnetic", "kind_of_order_is_decided_in_this_method": true, "net_moment_μB_per_formula_unit": 0.0, "formation_energy_with_spin_orbit_eV_per_atom": -2.726, "band_gap_with_spin_orbit_eV": 1.34, "dimensions_of_bonding": 3, "is_polar": false, "nearest_neighbours_Å": {"Pu–O": 1.89, "Li–O": 1.92, "Ca–O": 2.28}, "neighbours": {"Li": "4 O (2 at 1.92 and 2 at 1.93 Å) [LiO₄ tetrahedron, angles 92 to 118°]", "Ca": "7 O (1 at 2.28, 4 at 2.42 and 2 at 2.83 Å)", "Pu": "6 O (2 at 1.89, 2 at 1.96 and 2 at 2.13 Å) [PuO₆ octahedron, uneven bonds, angles 84 to 96°]", "O1": "2 Pu at 2.13 Å and 1 Ca at 2.28 Å", "O2": "1 Pu at 1.89 Å, 1 Li at 1.93 Å and 1 Ca at 2.42 Å", "O3": "1 Li at 1.92 Å, 1 Pu at 1.96 Å and 2 Ca at 2.42 and 2.83 Å"}, "shortest_distances_of_other_pairs_Å": {"Li–Ca": 3.33, "Ca–Pu": 3.44, "Li–Pu": 3.45, "Pu–Pu": 3.96}, "lowest_mixture_of_other_formulas": [{"formula": "Ca2Pu2O7", "space_group": "P-1", "share_of_atoms": 0.412, "formation_energy_eV_per_atom": -3.253, "structure_is_by_analogy": true}, {"formula": "Li5PuO6", "space_group": "C2/m", "share_of_atoms": 0.3, "formation_energy_eV_per_atom": -2.358, "structure_is_from": "Alexandria"}, {"formula": "Ca2PuO5", "space_group": "P2_1/c", "share_of_atoms": 0.2, "formation_energy_eV_per_atom": -3.094, "structure_is_by_analogy": true}, {"formula": "O2", "space_group": "C2/m", "share_of_atoms": 0.087, "formation_energy_eV_per_atom": -0.028, "structure_is_from": "the Materials Project"}], "energy_above_that_mixture_meV_per_atom": 23}, "notes_on_the_results": {"notes": ["Through its 4 O, Li shares an edge with 1 Ca, and corners with 4 Ca and 4 Pu. Through its 7 O, Ca shares edges with 1 Li, 2 Ca and 4 Pu, and corners with 4 Li. Through its 6 O, Pu shares edges with 4 Ca, and corners with 4 Li and 2 Pu (Pu–O–Pu 138°).", "The band gap is indirect, from the zone-boundary point k = (0, 1, 0) to Γ. The least direct gap lies at the zone-boundary point k = (0, 1, 0). r²SCAN puts the filled 5f levels of plutonium too high and the empty ones too low, so the real gap may be much wider than r²SCAN's, as it was by 1.5 to 2 eV in our tests of three dioxides. Here k is in the reciprocal axes of the conventional cell."]}, "run_times": {"relaxation_and_ground_state": ["The learned potential PET-OMat, first guess at the structure, which DFT may not use (16 atoms): 9 s on 4 vCPUs (Intel Xeon).", "r²SCAN single point, 6 runs (16 atoms): from 6 s (45 k-points, light settings) to 52 s (45 k-points, spin-polarised) on 4 vCPUs, summing to 1.9 min.", "r²SCAN single point, 17 runs (spin-polarised): from 8 s (16 atoms, 45 k-points, light settings) to 64 s (16 atoms, 180 k-points) on 16 vCPUs, summing to 8.8 min.", "r²SCAN relaxation (16 atoms, 45 k-points, spin-polarised, 11 steps): 77 s on 16 vCPUs (Intel Xeon).", "r²SCAN single point with band energies, 4 runs (16 atoms, spin-polarised): from 25 s (30 k-points, bands at 13 k-points) to 91 s (180 k-points, bands at 196 k-points) on 16 vCPUs (Intel Xeon), summing to 3.5 min.", "r²SCAN+SOC single point with band energies, 2 runs (16 atoms, 30 k-points): 47 s (bands at 13 k-points) and 6.0 min (with a search for the band edges over many further k-points) on 16 vCPUs (Intel Xeon).", "Together these used 5.6 vCPU-hours."]}}